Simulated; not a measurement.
{"formula": "Ca2Rh2Sn3", "space_group": "C2/m", "property": "electric field gradients and quadrupole couplings", "method": {"name": "r²SCAN", "program": "dft", "known_error": "In our tests on 74 crystals, 83 quadrupole couplings of various elements lay typically 10% from the measured ones, and within 25% four times in five, though small ones can be far off."}, "notes": ["The gradients are for atoms at rest. Vzz is the tensor's principal value of largest size. A coupling is the size of eQVzz/h, for the isotope's tabulated quadrupole moment Q (Stone, IAEA, INDC(NDS)-0833, 2021). A site's number counts its element's sites in the structure's order.", "Spin–orbit coupling is left out, which can move the gradients at and beside Sn. In our tests it moved some heavy elements' by next to nothing, and Bi's in Bi₂Se₃ by over half."], "caution": "Some of these results are doubtful; see the notes after them.", "structure": {"cell": {"a": 10.709, "b": 4.316, "c": 7.527, "beta": 115.56}, "sites": [["Ca", "4i", 0.3516, 0, 0.2146], ["Rh", "4i", 0.3745, 0, 0.7874], ["Sn", "2a", 0, 0, 0], ["Sn", "4i", 0.134, 0, 0.4533]], "relaxed_in": "r²SCAN", "starting_structure": "a calculated one from the Alexandria database"}, "values": {"sites": {"Ca": {"Vzz_1e21_V_per_m2": -3.06, "asymmetry": 0.38, "Vzz_axis": "towards a neighbouring Rh", "isotope": "43Ca", "quadrupole_coupling_size_MHz": 3.02, "highest_NQR_line_MHz": 0.637}, "Rh": {"Vzz_1e21_V_per_m2": 3.04, "asymmetry": 0.61}, "Sn1": {"Vzz_1e21_V_per_m2": -22.5, "asymmetry": 0.83}, "Sn2": {"Vzz_1e21_V_per_m2": 14.5, "asymmetry": 0.38}}}, "ground_state": {"method": "r²SCAN", "program": "dft", "energy_above_hull_meV_per_atom": 44, "magnetic_order": "none"}, "notes_on_the_results": {"notes": ["At Rh, Sn1 and Sn2, a coarser mesh of k-points may change the gradient by up to a quarter, or by 0.04 × 10²¹ V/m² where it is small.", "Where the asymmetry is near 1, Vzz's sign and axis say little."]}, "run_times": {"this_property": ["r²SCAN single point with electric field gradients, 2 runs (7 atoms): 18 s (1,344 k-points) and 28 s (2,673 k-points) on 16 vCPUs (AMD EPYC)."]}}